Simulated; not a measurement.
{"formula": "TiNb2O7", "space_group": "Cm", "property": "Seebeck coefficient against doping and temperature", "of": {"carriers": "electrons"}, "method": {"name": "Boltzmann equation at a constant relaxation time, on HSE06's bands with spin–orbit coupling, as our own script fitted them to its levels and r²SCAN's", "program": "The DFT code and BoltzTraP2 26.3.1", "known_error": "In our only tests with gaps over 1 eV in r²SCAN, on three oxides and TiCoSb, whose gaps reach 2.2 eV, it fell short of all 14 measured coefficients, typically by a third. Our checks add no k-points between the lines that a note describes, so a value can occasionally be off by several times what they show, above all where many bands cross near an edge, as in a supercell."}, "notes": ["Each mass is that of one parabolic band with as many electrons and the same conductivity or Seebeck coefficient.", "While one sign of carrier conducts, the coefficient depends on how the relaxation time changes with energy, and not on its length. The second set of values has scattering in proportion to the density of states, which in doped crystals missed measurements by more, nearly always falling short, and sometimes had the wrong sign.", "The highest power factor is sought among the dopings of 10¹⁷ to 10²¹ per cm³ that give the coefficient the carriers' own sign, and leave the Fermi level within 0.5 eV of the gap.", "Doping only moves the Fermi level in the static crystal's bands, which is crude at 10²¹ per cm³. Phonon drag and polarons are left out, and whether the crystal can be so doped or so heated isn't calculated.", "The remaining notes are on the crystal's structure and ground state.", "The gap in r²SCAN is typically 20 to 30% too narrow, by our tests."], "caution": "Some of these results are doubtful; see the notes after them.", "structure": {"cell": {"a": 20.558, "b": 3.809, "c": 11.908, "beta": 120.61}, "sites": [["Ti", "2a", 0, 0, 0], ["Ti", "2a", 0.2161, 0, 0.728], ["Ti", "2a", 0.5937, 0, 0.725], ["Nb", "2a", 0.1106, 0, 0.3647], ["Nb", "2a", 0.1772, 0, 0.9891], ["Nb", "2a", 0.2931, 0, 0.3643], ["Nb", "2a", 0.3684, 0, 0.9897], ["Nb", "2a", 0.4126, 0, 0.7351], ["Nb", "2a", 0.4772, 0, 0.3646], ["O", "2a", 0.0013, 0, 0.3614], ["O", "2a", 0.0431, 0, 0.1683], ["O", "2a", 0.0839, 0, 0.9817], ["O", "2a", 0.1198, 0, 0.7646], ["O", "2a", 0.1669, 0, 0.5494], ["O", "2a", 0.193, 0, 0.3443], ["O", "2a", 0.2432, 0, 0.163], ["O", "2a", 0.2675, 0, 0.9433], ["O", "2a", 0.3165, 0, 0.7797], ["O", "2a", 0.3437, 0, 0.5578], ["O", "2a", 0.3922, 0, 0.3744], ["O", "2a", 0.4184, 0, 0.17], ["O", "2a", 0.4667, 0, 0.9569], ["O", "2a", 0.5035, 0, 0.7405], ["O", "2a", 0.5424, 0, 0.5525], ["O", "2a", 0.5832, 0, 0.3574], ["O", "2a", 0.6654, 0, 0.9398], ["O", "2a", 0.6946, 0, 0.7358], ["O", "2a", 0.7924, 0, 0.356], ["O", "2a", 0.8907, 0, 0.9834], ["O", "2a", 0.9214, 0, 0.7829]], "relaxed_in": "r²SCAN", "starting_structure": "a calculated one from the Materials Project"}, "values": {"net_doping_per_cm3": [1e+18, 1e+19, 1e+20, 1e+21], "seebeck_coefficient_microvolt_per_K": {"300 K": [-543, -346, -162, -11], "600 K": [-617, -419, -223, -49], "900 K": [-662, -464, -267, -95]}, "seebeck_coefficient_with_scattering_by_density_of_states_microvolt_per_K": {"300 K": [-491, -295, -123, 33], "600 K": [-586, -389, -199, -4], "900 K": [-630, -432, -236, -40]}, "seebeck_coefficient_by_axis_microvolt_per_K": {"best conducting": {"300 K": [-554, -357, -174, -1], "600 K": [-626, -428, -231, -38], "900 K": [-665, -467, -269, -88]}, "second": {"300 K": [-518, -321, -129, -74], "600 K": [-578, -380, -183, -88], "900 K": [-634, -436, -241, -116]}, "third": {"300 K": [-506, -309, -114, -167], "600 K": [-583, -385, -194, -155], "900 K": [-671, -473, -285, -151]}}, "conductivity_over_relaxation_time_1e18_per_ohm_m_s": {"300 K": [0.024, 0.24, 2.3, 14], "600 K": [0.021, 0.21, 2.0, 12], "900 K": [0.016, 0.16, 1.5, 10]}, "conductivity_over_relaxation_time_by_axis_1e18_per_ohm_m_s": {"best conducting": {"300 K": [0.054, 0.54, 5.4, 37], "600 K": [0.05, 0.5, 4.9, 31], "900 K": [0.04, 0.4, 3.9, 26]}, "second": {"300 K": [0.013, 0.13, 1.1, 2.3], "600 K": [0.0083, 0.082, 0.72, 2.8], "900 K": [0.0055, 0.055, 0.5, 2.8]}, "third": {"300 K": [0.0067, 0.066, 0.54, 1.5], "600 K": [0.004, 0.04, 0.35, 2.1], "900 K": [0.003, 0.03, 0.28, 2.1]}}, "fermi_level_above_the_conduction_band_bottom_eV": {"300 K": [-0.1, -0.04, 0.04, 0.24], "600 K": [-0.25, -0.13, -0.01, 0.21], "900 K": [-0.44, -0.26, -0.07, 0.17]}, "conductivity_mass_in_electron_masses": {"300 K": [1.2, 1.2, 1.2, 2.1], "600 K": [1.4, 1.4, 1.4, 2.3], "900 K": [1.7, 1.7, 1.8, 2.7]}, "seebeck_mass_in_electron_masses": {"300 K": [1.5, 1.5, 1.5, 0.37], "600 K": [1.3, 1.3, 1.3, 0.83], "900 K": [1.2, 1.2, 1.2, 1.1]}, "highest_power_factor_over_relaxation_time_1e10_W_per_m_K2_s": {"300 K": 6.2, "600 K": 10, "900 K": 13}, "doping_at_that_power_factor_per_cm3": {"300 K": 1e+20, "600 K": 2e+20, "900 K": 3e+20}, "seebeck_coefficient_at_that_power_factor_microvolt_per_K": {"300 K": -151, "600 K": -178, "900 K": -182}, "gap_of_these_bands_eV": 3.54}, "ground_state": {"method": "r²SCAN", "program": "dft", "energy_above_hull_meV_per_atom": 9, "magnetic_order": "none"}, "notes_on_the_results": {"notes": ["The bands are r²SCAN's, corrected by a fit to HSE06's own levels at 36 k-points. Near the edges the fit misses a point that is left out of it by about 3 meV, on average.", "The bands have a gap of 3.54 eV, against a gap of 2.52 eV in r²SCAN with spin–orbit coupling.", "Within 0.3 eV of their bottom, the conduction bands have minima at Γ (one valley), at the zone-boundary point k = (0, 0, 0.5) (one valley, 0.24 eV higher) and at a point near k = (1, 0.26, 0) (2 valleys, 0.28 eV higher). Here k is in the reciprocal axes of the conventional cell. Valleys with a barrier of under 15 meV between them count as one. Where two bands cross, the interpolation can make the crossing look like a valley.", "The sums count the calculated bands' states within 1.2 eV of the band edges, with BoltzTraP2's limit on the Fermi function's argument (fd._FD_XMAX) set to 60. For the second set, our script finds the mean squared velocity at each energy in bins of 0.005 meV, on up to eight randomly shifted k-meshes.", "BoltzTraP2 interpolated the bands from 234 k-points that symmetry leaves distinct, and misses further points near the edges by about 1 meV. The crystal's lattice planes lie up to 10.2 Å apart, so each k-point near a band edge was put on a line of 12 across the zone, at right angles to those planes. As a check, the sums were repeated with lines of half as many, and with a Fourier series that is smoother from one line to the next, each time with other random shifts. That changes the given tables of Seebeck coefficients and conductivities by 2% or less, with a coefficient's size taken as at least 86 μV/K and at most 500.", "The values without an axis are for grains of all orientations side by side. In so low a symmetry the axes are the conductivity's principal ones, which are found anew at each doping and temperature. It can conduct under 5% as well along the third as it does at best, so the coefficient there is of little use."]}, "run_times": {"this_property": ["r²SCAN+SOC single point with band energies, 5 runs (30 atoms, 24 k-points): from 32 s (bands at 6 k-points) to 2.7 min (bands at 41 k-points) on 16 vCPUs (Intel Xeon), summing to 6.8 min.", "Gaussian-process model of a hybrid's correction to the bands, 3 runs: 1 to 2 s each on 4 vCPUs (AMD EPYC), summing to 5 s.", "HSE06+SOC single point with band energies, 5 runs (30 atoms, 12 k-points, bands at 6 k-points, light settings): 3.4 to 4.8 min each on 32 vCPUs (Intel Xeon), summing to 20 min.", "r²SCAN+SOC single point with band energies, 3 runs (30 atoms, 24 k-points, bands at 52 k-points): 3.1 to 4.6 min each on 16 vCPUs (Intel Xeon), summing to 11 min.", "BoltzTraP2, band interpolation and Boltzmann transport, 3 runs (30 atoms, 44 bands): from 56 s (234 irreducible k-points) to 58 s (135 irreducible k-points) on 4 vCPUs (Intel Xeon), summing to 2.9 min.", "BoltzTraP2, band interpolation and search for valleys (30 atoms, 44 bands, 84 irreducible k-points): 7 s on 4 vCPUs (Intel Xeon).", "Together these used 16 vCPU-hours."]}}